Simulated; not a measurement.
{"material": "R-3m Bi₃Se₄(0001) on P6₃/mmc Mo₂GaC(0001)", "family": "joints between two conductors", "design": {"substrate": "Mo2GaC", "film": "Bi3Se4", "fit": 1}, "method": "One abrupt interface between two stoichiometric slabs in vacuum, at 0 K, with the film strained to the substrate. Indices are on the axes of each space group's standard setting. Each crystal was relaxed beforehand in r²SCAN+rVV10 in VASP. The learned potential PET-MAD ranked its faces and endings, and with D3 chose the arrangement, and but for magnetic metals and some other magnets set the film's thinning and inner displacements and each slab's far face, which DFT holds as they are. r²SCAN+rVV10 in our DFT code (PAW, 480 eV, dipole correction) relaxed up to 6 Å on each side of the interface, and the same atoms of each slab alone, for up to three pairs of endings. The values are those of the pair with the highest work of separation less the cost of its two cuts, which is the potential's less what the bare slabs gain in DFT.", "check_against_measurements": {"summary": "The works were compared with published values for 30 pairs. The 6 pairs of solid elements, whose values rest on estimated surface energies, were 0.27 J/m² off (root mean square), but the 24 of a metal on a carbide, nitride or boride, mostly measured as liquid drops and then raised by 28% (the median by which the solid metals' calculated surface energies exceed their liquids' measured surface tensions), were 1.3 J/m² too high on average, and their differences hardly beat predicting none (1.15 against 1.26 J/m²). The work functions of 41 faces, nearly all of elements, were 0.31 eV off, and 0.11 eV too low on average. Works between other compounds, and the distance, are unchecked. About a fifth of the library was added after this comparison: most of its magnets, ordered alloys and semimetals, every crystal of over 24 atoms, and those with Pr, Nd or a noble gas.", "properties": {"work of separation": {"bar": "missed, with an error in a change of 1.18 J/m², against a bar of 0.45 and 1.44 for predicting no change", "least_change_taken_as_resolved": "1.45 J/m²"}, "contact potential": {"bar": "missed, with an error in a change of 0.41 eV, against a bar of 0.30 and 0.82 for predicting no change", "least_change_taken_as_resolved": "0.45 eV"}}}, "warnings": ["Nothing tests how far the two crystals would react in time, or whether this interface could be grown. Other faces, endings or oxygen contents can give very different values."], "caution": "Some of these results are doubtful; see the notes after them.", "substrate": {"formula": "Mo2GaC", "space_group": "P6_3/mmc", "lattice_lengths_A": [3.046, 3.046, 13.104], "face": "(0001)", "cells_in_the_ending": 1, "outer_planes_before_relaxing": "Ga, Mo at 2.1 Å", "on_the_relaxed_bare_face": "each element's outermost atom lies at a depth of 0.0 Å for Ga, 2.1 Å for Mo and 3.3 Å for C", "bare_work_function_eV": 4.65}, "film": {"formula": "Bi3Se4", "space_group": "R-3m", "lattice_lengths_A": [4.327, 4.327, 37.874], "face": "(0001)", "cells_in_the_ending": 1, "outer_planes_before_relaxing": "Se, Bi at 1.4 Å", "on_the_relaxed_bare_face": "each element's outermost atom lies at a depth of 0.0 Å for Se and 1.5 Å for Bi", "note": "The lattice lengths are the unstrained crystal's, and the bare levels the strained film's.", "bare_work_function_eV": 4.36}, "fit": "7 cells of Bi₃Se₄(0001) on 13 of Mo₂GaC(0001), with [1-540] along [7-5-20], in 104.5 Å² and 153 atoms; the film is strained by −4.1% and −4.1% in the plane and +6.4% along its normal", "values": {"work_of_separation_J_per_m2": 1.77, "shortest_distance_across_A": 2.39, "contact_potential_eV": -0.29}, "standard_errors": {}, "definitions": {"work_of_separation_J_per_m2": "The energy to part the interface into two relaxed slabs, with the film still strained.", "shortest_distance_across_A": "The shortest distance between an atom of the substrate and one of the film.", "contact_potential_eV": "The film's work function less the substrate's, on the bare faces that join."}, "search": ["the learned potential PET-MAD, with D3's dispersion, relaxed 32 placings of 2 pairs of endings, and has a work of separation of 1.12 J/m² for this one", "Mo₂GaC ends, before relaxing and in one cell of its face, in Ga, Mo at 2.1 Å", "Bi₃Se₄ ends, before relaxing and in one cell of its face, in Se, Bi at 1.4 Å"], "other_endings": [], "bonding": "shortest distance across 2.39 Å (Se–Ga, the film's atom first); contacts within 1.17 times their covalent radii and 0.7 Å of both atoms' shortest: Se–Ga 14.4 per nm² at 2.39–2.80 Å", "structure": {"cell_A": [[-3.046, 10.552, 0.0], [-7.615, -7.914, 0.0], [0.0, 0.0, 38.4]], "symbols": "Mo C Mo Ga Mo C Mo Ga Mo C Mo Ga Mo C Mo Ga Mo C Mo Ga Mo C Mo Ga Mo C Mo Ga Mo C Mo Ga Mo C Mo Ga Mo C Mo Ga Mo C Mo Ga Mo C Mo Ga Mo C Mo Ga Mo C Mo Ga Mo C Mo Ga Mo C Mo Ga Mo C Mo Ga Mo C Mo Ga Mo C Mo Ga Mo C Mo Ga Mo C Mo Ga Mo C Mo Ga Mo C Mo Ga Mo C Mo Ga Mo C Mo Ga Mo C Mo Ga Se Bi Se Bi Se Bi Se Se Bi Se Bi Se Bi Se Se Bi Se Bi Se Bi Se Se Bi Se Bi Se Bi Se Se Bi Se Bi Se Bi Se Se Bi Se Bi Se Bi Se Se Bi Se Bi Se Bi Se", "substrate_atoms": 104, "positions_from_the_learned_potential_A": [[-6.09, -3.51, 6.58], [-6.09, -5.27, 7.68], [-4.57, -4.4, 8.91], [-6.09, -3.52, 11.0], [-4.58, -4.44, 13.07], [-6.1, -5.28, 14.29], [-6.06, -3.5, 15.42], [-4.6, -4.38, 17.52], [-7.61, -0.88, 6.58], [-7.61, -2.63, 7.68], [-6.09, -1.76, 8.91], [-7.62, -0.88, 11.0], [-6.12, -1.77, 13.05], [-7.63, -2.66, 14.28], [-7.59, -0.89, 15.42], [-6.05, -1.73, 17.44], [-9.14, 1.76, 6.58], [-9.14, 0.0, 7.68], [-7.61, 0.88, 8.91], [-9.14, 1.76, 11.0], [-7.62, 0.9, 13.1], [-9.13, -0.01, 14.27], [-9.15, 1.76, 15.45], [-7.66, 0.92, 17.48], [-4.57, -0.88, 6.58], [-4.57, -2.63, 7.68], [-3.04, -1.76, 8.91], [-4.57, -0.88, 11.0], [-3.02, -1.77, 13.03], [-4.58, -2.66, 14.16], [-4.56, -0.9, 15.27], [-3.05, -1.76, 17.49], [-6.09, 1.76, 6.58], [-6.09, 0.0, 7.68], [-4.57, 0.88, 8.91], [-6.09, 1.76, 11.0], [-4.57, 0.91, 13.07], [-6.1, 0.01, 14.22], [-6.08, 1.73, 15.49], [-4.56, 0.9, 17.45], [-7.61, 4.4, 6.58], [-7.61, 2.64, 7.68], [-6.09, 3.52, 8.91], [-7.62, 4.4, 11.0], [-6.09, 3.51, 13.11], [-7.61, 2.65, 14.3], [-7.62, 4.42, 15.48], [-6.05, 3.47, 17.5], [-3.04, 1.76, 6.58], [-3.05, 0.0, 7.68], [-1.52, 0.88, 8.91], [-3.05, 1.76, 11.0], [-1.5, 0.9, 13.09], [-3.03, -0.0, 14.19], [-3.05, 1.71, 15.43], [-1.57, 0.82, 17.45], [-4.57, 4.4, 6.58], [-4.57, 2.64, 7.68], [-3.04, 3.52, 8.91], [-4.57, 4.4, 11.0], [-3.04, 3.52, 13.12], [-4.57, 2.64, 14.3], [-4.57, 4.39, 15.51], [-3.03, 3.56, 17.54], [-6.09, 7.04, 6.58], [-6.09, 5.28, 7.68], [-4.57, 6.16, 8.91], [-6.09, 7.03, 11.0], [-4.54, 6.12, 13.09], [-6.09, 5.25, 14.27], [-6.1, 7.04, 15.31], [-4.46, 6.08, 17.5], [-7.61, -6.15, 6.58], [-7.61, -7.91, 7.68], [-9.14, 3.52, 8.91], [-7.62, -6.16, 11.0], [-9.13, 3.52, 13.11], [-3.05, 10.55, 14.26], [-7.62, -6.17, 15.47], [-9.16, 3.46, 17.49], [-1.52, 4.4, 6.58], [-1.52, 2.64, 7.68], [-7.61, -4.4, 8.91], [-1.52, 4.4, 11.0], [-7.63, -4.4, 13.1], [-1.52, 2.65, 14.31], [-1.52, 4.4, 15.52], [-7.69, -4.48, 17.49], [-3.04, 7.04, 6.58], [-3.05, 5.28, 7.68], [-9.14, -1.76, 8.91], [-3.05, 7.03, 11.0], [-9.15, -1.77, 13.11], [-3.04, 5.27, 14.32], [-3.05, 7.05, 15.49], [-9.17, -1.73, 17.53], [-1.52, -0.88, 6.58], [-4.57, 7.92, 7.68], [-3.04, 8.79, 8.91], [-1.52, -0.88, 11.0], [-3.02, 8.78, 13.09], [-4.54, 7.9, 14.23], [-1.54, -0.91, 15.4], [-3.04, 8.8, 17.46], [-6.75, 3.13, 31.82], [-8.92, 4.14, 30.3], [-8.71, 1.75, 28.21], [-0.22, 0.12, 26.46], [-8.94, 4.13, 24.88], [-9.27, 0.59, 22.12], [-0.26, -0.08, 19.34], [-4.36, -0.26, 31.82], [-6.53, 0.75, 30.3], [-6.31, -1.64, 28.21], [-8.49, -0.64, 26.46], [-6.5, 0.75, 24.86], [-7.92, -2.85, 22.01], [-8.3, -0.35, 19.45], [-2.62, 3.51, 31.82], [-4.79, 4.52, 30.3], [-4.57, 2.13, 28.21], [-6.75, 3.13, 26.46], [-4.8, 4.53, 24.87], [-6.36, 1.66, 21.67], [-7.14, 3.44, 19.64], [-5.01, 6.9, 31.82], [-4.14, -2.64, 30.3], [-6.97, 5.52, 28.21], [-6.09, -4.03, 26.46], [-4.14, -2.66, 24.88], [-5.9, 4.64, 22.14], [-6.56, -4.05, 19.52], [-0.22, 0.12, 31.82], [-2.4, 1.12, 30.3], [-2.18, -1.26, 28.21], [-4.35, -0.26, 26.46], [-2.38, 1.12, 24.87], [-0.83, 0.09, 22.0], [-4.6, -0.7, 19.22], [-6.1, -4.03, 31.82], [-8.27, -3.02, 30.3], [-8.06, -5.41, 28.21], [-2.61, 3.51, 26.46], [-8.31, -3.0, 24.88], [-6.45, -5.52, 22.03], [-3.06, 2.54, 19.7], [-8.49, -0.64, 31.82], [-3.05, 8.29, 30.3], [-2.83, 5.9, 28.21], [-5.01, 6.9, 26.46], [-3.04, 8.3, 24.87], [-3.11, 5.05, 20.71], [-5.89, 6.9, 19.22]], "relaxed_positions_A": [[-6.09, -3.51, 6.58], [-6.09, -5.27, 7.68], [-4.57, -4.4, 8.91], [-6.09, -3.52, 11.0], [-4.58, -4.42, 13.08], [-6.1, -5.26, 14.28], [-6.06, -3.49, 15.42], [-4.54, -4.39, 17.54], [-7.61, -0.88, 6.58], [-7.61, -2.63, 7.68], [-6.09, -1.76, 8.91], [-7.62, -0.88, 11.0], [-6.12, -1.77, 13.04], [-7.62, -2.65, 14.28], [-7.59, -0.88, 15.4], [-5.99, -1.72, 17.41], [-9.14, 1.76, 6.58], [-9.14, 0.0, 7.68], [-7.61, 0.88, 8.91], [-9.14, 1.76, 11.0], [-7.62, 0.9, 13.08], [-9.13, 0.0, 14.27], [-9.13, 1.76, 15.44], [-7.62, 0.99, 17.51], [-4.57, -0.88, 6.58], [-4.57, -2.63, 7.68], [-3.04, -1.76, 8.91], [-4.57, -0.88, 11.0], [-3.02, -1.78, 13.03], [-4.57, -2.65, 14.18], [-4.57, -0.87, 15.25], [-3.11, -1.72, 17.38], [-6.09, 1.76, 6.58], [-6.09, 0.0, 7.68], [-4.57, 0.88, 8.91], [-6.09, 1.76, 11.0], [-4.57, 0.93, 13.04], [-6.1, 0.01, 14.2], [-6.08, 1.74, 15.46], [-4.58, 0.77, 17.39], [-7.61, 4.4, 6.58], [-7.61, 2.64, 7.68], [-6.09, 3.52, 8.91], [-7.62, 4.4, 11.0], [-6.09, 3.52, 13.12], [-7.61, 2.65, 14.29], [-7.62, 4.43, 15.47], [-6.02, 3.5, 17.45], [-3.04, 1.76, 6.58], [-3.05, 0.0, 7.68], [-1.52, 0.88, 8.91], [-3.05, 1.76, 11.0], [-1.51, 0.9, 13.08], [-3.03, 0.01, 14.18], [-3.05, 1.74, 15.43], [-1.59, 0.82, 17.42], [-4.57, 4.4, 6.58], [-4.57, 2.64, 7.68], [-3.04, 3.52, 8.91], [-4.57, 4.4, 11.0], [-3.04, 3.53, 13.12], [-4.57, 2.65, 14.28], [-4.57, 4.4, 15.49], [-3.05, 3.47, 17.49], [-6.09, 7.04, 6.58], [-6.09, 5.28, 7.68], [-4.57, 6.16, 8.91], [-6.09, 7.03, 11.0], [-4.56, 6.14, 13.1], [-6.1, 5.27, 14.28], [-6.1, 7.06, 15.38], [-4.57, 6.19, 17.46], [-7.61, -6.15, 6.58], [-7.61, -7.91, 7.68], [-9.14, 3.52, 8.91], [-7.62, -6.16, 11.0], [-9.14, 3.52, 13.12], [-3.05, 10.55, 14.26], [-7.62, -6.16, 15.46], [-9.22, 3.45, 17.51], [-1.52, 4.4, 6.58], [-1.52, 2.64, 7.68], [-7.61, -4.4, 8.91], [-1.52, 4.4, 11.0], [-7.63, -4.4, 13.1], [-1.52, 2.65, 14.29], [-1.53, 4.41, 15.5], [-7.64, -4.44, 17.45], [-3.04, 7.04, 6.58], [-3.05, 5.28, 7.68], [-9.14, -1.76, 8.91], [-3.05, 7.03, 11.0], [-9.15, -1.77, 13.11], [-3.05, 5.29, 14.3], [-3.04, 7.05, 15.47], [-9.06, -1.7, 17.49], [-1.52, -0.88, 6.58], [-4.57, 7.92, 7.68], [-3.04, 8.79, 8.91], [-1.52, -0.88, 11.0], [-3.03, 8.79, 13.09], [-4.56, 7.9, 14.25], [-1.54, -0.88, 15.38], [-3.03, 8.79, 17.46], [-6.78, 2.9, 31.85], [-8.95, 3.9, 30.34], [-8.74, 1.52, 28.24], [-0.25, -0.12, 26.5], [-8.95, 3.9, 24.87], [-8.57, 0.75, 22.26], [-0.38, -0.17, 19.33], [-4.39, -0.49, 31.85], [-6.56, 0.51, 30.34], [-6.34, -1.88, 28.24], [-8.52, -0.87, 26.5], [-6.56, 0.51, 24.89], [-7.63, -2.91, 22.11], [-8.26, -0.36, 19.45], [-2.65, 3.27, 31.85], [-4.82, 4.28, 30.34], [-4.6, 1.89, 28.24], [-6.78, 2.9, 26.5], [-4.82, 4.27, 24.9], [-5.92, 2.17, 21.55], [-7.33, 3.21, 19.42], [-5.04, 6.67, 31.85], [-4.17, -2.88, 30.34], [-7.0, 5.29, 28.24], [-6.12, -4.26, 26.5], [-4.18, -2.89, 24.91], [-5.58, 5.19, 22.13], [-6.49, -4.09, 19.53], [-0.25, -0.12, 31.85], [-2.43, 0.89, 30.34], [-2.21, -1.5, 28.24], [-4.38, -0.49, 26.5], [-2.43, 0.9, 24.91], [-0.38, -0.14, 22.18], [-4.51, -0.8, 19.25], [-6.13, -4.26, 31.85], [-8.3, -3.26, 30.34], [-8.08, -5.64, 28.24], [-2.64, 3.27, 26.5], [-8.32, -3.24, 24.89], [-6.23, -5.62, 21.96], [-3.04, 2.73, 19.76], [-8.52, -0.87, 31.85], [-3.08, 8.05, 30.34], [-2.86, 5.66, 28.24], [-5.04, 6.67, 26.5], [-3.1, 8.04, 24.89], [-2.78, 5.23, 20.74], [-5.84, 6.54, 19.47]], "largest_force_eV_per_A": 0.075}, "notes_on_the_results": {"warnings": ["The joined cell has rearranged, moving an atom of Bi in Bi₃Se₄ by 2.3 Å, and another search could end elsewhere.", "The crystals have begun to react or mix, and the values include that. These atoms have lost at least half of their shortest bonds to their own crystal, and are bonded to the other: 2 Se of Bi₃Se₄ (from Bi to Ga).", "In the joined cell, through much of the slab of Bi₃Se₄, some distances between neighbours have changed by about 0.9 Å beyond any strain, so it may no longer have the structure that is named."]}, "run_times": ["structure search with the learned potential PET-MAD and D3 (153 atoms): 445 s on 16 vCPUs (AMD EPYC).", "r²SCAN+rVV10 relaxation of a slab in our DFT code, 3 runs (49 to 153 atoms): 28 to 980 s each on 16 vCPUs (AMD EPYC).", "r²SCAN+rVV10 single point of a slab in our DFT code (153 atoms): 305 s on 60 vCPUs (Intel Xeon).", "r²SCAN+rVV10 single point of a slab in our DFT code, 2 runs (49 to 104 atoms): 48 to 51 s each on 16 vCPUs (AMD EPYC)."]}